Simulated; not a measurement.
{"formula": "BaTi4O9", "space_group": "Pmmn", "property": "core-level shift in X-ray photoemission", "of": {"line": "Ba 3d", "reference": "barium, in space group 229"}, "method": {"name": "r²SCAN without spin–orbit coupling, with a core electron taken out of one atom in a supercell of 112 atoms, and the valence electrons relaxed (ΔSCF). Our own script subtracts the reference crystal's result", "program": "VASP 6.6.1, with our DFT code and pydefect 0.10.1 for a charged supercell's images", "known_error": "In our tests on 16 lines of oxides with a gap, 11 shifts were 0.4 to 1.5 eV above the measured ones, by 1.1 on average, and the others, which were Ti's and those of the narrow-gap Bi₂O₂Se, were up to 0.8 below them."}, "notes": ["The hole leaves the supercell charged. The screening part includes a correction of +0.33 eV for its periodic images, with the electrons' permittivity of 5.0 to 5.3 that our DFT code gives in r²SCAN.", "Counted from the valence band's top, as the known error's measurements of such crystals are too, a shift tells as much of that top as of the atom's charge. Counted from the Fermi level, as most spectra are, the line would lie higher by up to that top's real distance from the conduction band. The top is r²SCAN's, whose error differs between kinds of state, so a small shift between two crystals with unlike tops may be the functional's.", "A positive shift is a higher binding energy than the reference's. The initial-state part is from the level's depth in the ground state, and the screening part is positive where the hole is screened less well than in the reference. Satellites, vibrations and surfaces are left out.", "The level's depth is from the crystal's own cell, and the screening part from two runs of the supercell with the same settings, with the hole and without. There the hole's atom is a species of its own, and the others may have softer PAW files.", "The reference was calculated at its measured structure.", "The remaining notes are on the crystal's structure and ground state.", "In a wide-gap oxide of Ti, V, Nb, Ta, Mo or W, the gap in r²SCAN is typically 0 to 15% below the measured edge of absorption, by our tests."], "structure": {"origin_choice": 2, "cell": {"a": 3.786, "b": 14.571, "c": 6.323}, "sites": [["Ba", "2a", 0.25, 0.25, 0.2118], ["Ti", "4e", 0.25, 0.538, 0.695], ["Ti", "4e", 0.25, 0.6284, 0.248], ["O", "2b", 0.25, 0.75, 0.1604], ["O", "4e", 0.25, 0.0104, 0.3485], ["O", "4e", 0.25, 0.0994, 0.7593], ["O", "4e", 0.25, 0.5956, 0.938], ["O", "4e", 0.25, 0.6511, 0.5431]], "relaxed_in": "r²SCAN", "starting_structure": "a calculated one from the Materials Project"}, "values": {"binding_energy_from_the_valence_band_top_eV": 778.61, "binding_energy_shift_eV": -1.89, "initial_state_part_eV": -3.8, "screening_part_eV": 1.91, "counted_from": "the valence band's top", "reference_counted_from": "the Fermi level"}, "ground_state": {"method": "r²SCAN", "program": "our DFT code", "energy_above_hull_meV_per_atom": 9, "magnetic_order": "none"}, "run_times": {"this_property": ["Our DFT code, r²SCAN DFPT permittivity and Born charges with their ground state (28 atoms, 24 k-points, 24-point k-mesh for the density and further k-points of its own for the field's response): 24 s on 16 vCPUs (AMD EPYC).", "pydefect, image-charge correction: 2 s on 4 vCPUs (Intel Xeon).", "Its runs, timed or not, include those on its reference."]}}